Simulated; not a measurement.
{"formula": "K2TcOCl5", "space_group": "Pnma", "property": "orbital make-up of the electronic states", "method": {"name": "r²SCAN+rVV10, with Löwdin's projections of the states", "program": "our DFT code", "known_error": "In our tests on 61 crystals, our DFT code and VASP agreed within 0.05 eV on a centre and 1 point on a share nine times in ten, but another choice of orbitals often changes a share by 10 to 60% of itself, and typically moves a centre by 0.1 eV, or by 0.3 for an early metal's d and 0.7 for a metal's p."}, "notes": ["Our DFT code projects the states on free atoms' orbitals, made orthogonal by Löwdin's method, and our own script averages over energy, so counts and shares are approximate.", "A shell's centre is the mean energy of the middle 80% of its filled states, over all its element's atoms, and its marks are the means around their 10% and 90% points. Its count includes its share of the bonds, so a formally empty shell has one too.", "What a shell has below the lowest energy that is counted, as in the 2s bands of N, O and F, is left out, so its count can be short.", "Energies are from the valence-band top, and states are counted down to −12 eV, or −17 for K 3p. A shell may have gaps between its marks, so its centre is a mean and needn't be a level. Weight in a distant band can pull a mark far out, and the centre too.", "The shares of the highest filled and the lowest empty state are means over any states that are degenerate with them. Those within 0.3 eV can differ, since a flatter band nearby can outweigh that state.", "The rest of the states lies in shells that aren't named, such as most elements' outer s, or in no orbital, as between the atoms. Most metals' empty p shells aren't projected on, so their neighbours' counts and shares take in part of that weight."], "caution": "The crystal's structure or ground state is in some doubt; see the notes after the results.", "values": {"filled_shells": {"K 3p": {"electrons_per_atom": 6.0, "centre_eV": -12.52, "lower_mark_eV": -12.6, "upper_mark_eV": -12.5}, "Tc 4d": {"electrons_per_atom": 5.0, "centre_eV": -3.95, "lower_mark_eV": -6.2, "upper_mark_eV": -0.1}, "O 2p": {"electrons_per_atom": 4.3, "centre_eV": -5.49, "lower_mark_eV": -6.3, "upper_mark_eV": -2.8}, "Cl 3p": {"electrons_per_atom": 5.5, "centre_eV": -2.68, "lower_mark_eV": -4.4, "upper_mark_eV": -1.4}}, "shares_within_0.3_eV_of_the_valence_band_top_percent": {"Tc 4d": 67, "Cl 3p": 31, "the rest": 2}, "shares_within_0.3_eV_of_the_conduction_band_bottom_percent": {"Tc 4d": 60, "O 2p": 27, "Cl 3p": 10, "the rest": 2}, "shares_of_the_highest_filled_state_percent": {"Tc 4d": 66, "Cl 3p": 33, "the rest": 1}, "shares_of_the_lowest_empty_state_percent": {"Tc 4d": 63, "O 2p": 27, "Cl 3p": 8, "the rest": 3}}, "structure": {"cell": {"a": 12.925, "b": 9.872, "c": 6.673}, "sites": [["K", "8d", 0.1434, 0.0007, 0.166], ["Tc", "4c", 0.408, 0.25, 0.1629], ["O", "4c", 0.0062, 0.25, 0.4913], ["Cl", "4c", 0.2501, 0.25, 0.3958], ["Cl", "4c", 0.2764, 0.25, 0.9148], ["Cl", "4c", 0.5, 0.25, 0.4717], ["Cl", "8d", 0.1058, 0.5099, 0.6841]], "relaxed_in": "r²SCAN+rVV10", "starting_structure": "a calculated one from the Materials Project"}, "ground_state": {"method": "r²SCAN+rVV10", "program": "our DFT code", "energy_above_hull_meV_per_atom": 50, "magnetic_order": "none"}, "notes_on_the_results": {"notes": ["The highest energy at which K 3p holds most of the states is −12.39 eV, and the next band begins 5.90 eV above that.", "The remaining notes are on the crystal's structure and ground state.", "At its size, the gap in r²SCAN+rVV10 is typically 20 to 40% too narrow, by our tests, and can be under half the real one."]}, "run_times": {"this_property": ["Our DFT code, r²SCAN+rVV10 single point with density of states (36 atoms, 45 k-points, 270-point k-mesh for the density of states): 1.9 min on 16 vCPUs (AMD EPYC)."]}}